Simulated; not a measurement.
{"formula": "Tl2Mn2O7", "space_group": "Fd-3m", "property": "orbital make-up of the electronic states", "method": {"name": "r²SCAN+U (U = 1.7 eV on Mn), with Löwdin's projections of the states", "program": "our DFT code", "known_error": "In our tests on eleven compounds of Cr to Ni, VASP's U, which acts on other orbitals than our DFT code's, gave the d states 1 to 9 points more of the valence edge, in one made the lowest empty state another band's, and moved the d states' centre up by up to 0.4 eV and the anion's p down by up to 0.6 in the five where those were compared, while another choice of orbitals often changes a share by 10 to 60% of itself."}, "notes": ["Our DFT code projects the states on free atoms' orbitals, made orthogonal by Löwdin's method, and our own script averages over energy, so counts and shares are approximate.", "A shell's centre is the mean energy of the middle 80% of its filled states, over all its element's atoms, and its marks are the means around their 10% and 90% points. Its count includes its share of the bonds, so a formally empty shell has one too.", "What a shell has below the lowest energy that is counted, as in the 2s bands of N, O and F, is left out, so its count can be short.", "Energies are from the valence-band top, and states are counted down to −12 eV, or −17 for Tl 6s. A shell may have gaps between its marks, so its centre is a mean and needn't be a level. Weight in a distant band can pull a mark far out, and the centre too.", "The U lowers the filled states of the shell that it acts on and raises the empty ones, so these figures depend on its size.", "The shares of the highest filled and the lowest empty state are means over any states that are degenerate with them. Those within 0.3 eV can differ, since a flatter band nearby can outweigh that state.", "The rest of the states lies in shells that aren't named, such as most elements' outer s, or in no orbital, as between the atoms. Most metals' empty p shells aren't projected on, so their neighbours' counts and shares take in part of that weight.", "These states are calculated without spin–orbit coupling, which would split Tl 6p.", "The remaining notes are on the crystal's structure and ground state.", "In our tests on oxides, the gap in r²SCAN with a U missed measured ones by 0.5 eV on average, and was about as often too wide as too narrow.", "r²SCAN+U can choose the wrong magnetic order, or give one to a crystal that really has none."], "caution": "The crystal's structure or ground state is in some doubt; see the notes after the results.", "structure": {"origin_choice": 2, "cell": {"a": 9.92}, "sites": [["Tl", "16c", 0, 0, 0], ["Mn", "16d", 0.5, 0.5, 0.5], ["O", "8a", 0.125, 0.125, 0.125], ["O", "48f", 0.4247, 0.125, 0.125]], "relaxed_in": "r²SCAN+U (U = 1.7 eV on Mn)", "starting_structure": "a calculated one from the Materials Project"}, "values": {"filled_shells": {"Tl 6s": {"electrons_per_atom": 0.8, "centre_eV": -5.85, "lower_mark_eV": -6.8, "upper_mark_eV": -3.2}, "Tl 6p": {"electrons_per_atom": 0.7, "centre_eV": -3.63, "lower_mark_eV": -6.4, "upper_mark_eV": -1.3}, "Mn 3d": {"electrons_per_atom": 4.7, "centre_eV": -3.87, "lower_mark_eV": -5.8, "upper_mark_eV": -1.4}, "O 2p": {"electrons_per_atom": 4.9, "centre_eV": -2.82, "lower_mark_eV": -5.8, "upper_mark_eV": -0.7}}, "shares_within_0.3_eV_of_the_valence_band_top_percent": {"O 2p": 93, "Mn 3d": 5, "the rest": 2}, "shares_within_0.3_eV_of_the_conduction_band_bottom_percent": {"Tl 6s": 44, "Mn 3d": 20, "O 2p": 17, "Tl 6p": 2, "the rest": 18}, "shares_of_the_highest_filled_state_percent": {"O 2p": 87, "Mn 3d": 11, "the rest": 3}, "shares_of_the_lowest_empty_state_percent": {"Tl 6s": 49, "Mn 3d": 20, "O 2p": 10, "the rest": 21}, "other_spins_edge_below_the_valence_band_top_eV": 0.18, "other_spins_edge_above_the_conduction_band_bottom_eV": 1.19, "top_and_bottom_have_opposite_spins": true}, "ground_state": {"method": "r²SCAN+U", "program": "our DFT code", "energy_above_hull_meV_per_atom": 0, "magnetic_order": "ferromagnetic"}, "notes_on_the_results": {"notes": ["The remaining notes are on the crystal's structure and ground state.", "The gap depends on the magnetic order: on the k-points of the final runs in r²SCAN+U, an order with opposed spins at +12.3 meV per Mn has a gap about 0.7 eV wider than the given order's.", "The electrons with a U may settle in several states, and this is the lowest that a search found in this cell."]}, "run_times": {"this_property": ["Our DFT code, r²SCAN+U single point with density of states (22 atoms, 5×5×5 k-mesh, 10×10×10 k-mesh for the density of states, spin-polarised): 26 s on 16 vCPUs (AMD EPYC)."]}}